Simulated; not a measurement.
{"formula": "Sc3ZrFe8", "space_group": "R3m", "property": "magnetic ground state among collinear orders", "method": {"name": "r²SCAN", "program": "dft", "known_error": "On metals of V to Ni other than oxides and halides in our tests, it told rightly whether a magnet has a net moment or is an antiferromagnet in 82 of 96, made strong magnets' net moments 14% too large on average, and gave moments to 13 of 22 that have no magnetic order. Its competing phases and elements may have used any of our builds. Put on one zero, their energies agreed within 0.13 meV per atom in nine of ten, but about one magnetic run in fifty ended in another state."}, "notes": ["The moments are spins alone, and a site's is that within a sphere whose radius is about 0.4 of its atom's shortest bond.", "A label such as Sc1 counts that element's sites, in the structure's order.", "The polarisation is averaged over about 0.1 eV.", "Moments that are too large can reverse the polarisation's sign, as they do in iron.", "In our tests r²SCAN made most magnetic metals' net moments too large, a few by over half. A weak moment can be several times too large, and even a large one may not be real."], "caution": "Some of these results are doubtful; see the notes after them.", "values": {"magnetic_order": "ferrimagnetic", "kind_of_order_is_decided_in_this_method": true, "net_moment_μB_per_formula_unit": 13.64, "magnetisation_T": 0.91, "site_moments_μB": {"Sc1": -0.69, "Sc2": -0.72, "Sc3": -0.72, "Zr": -0.88, "Fe1": 2.49, "Fe2": 2.5, "Fe3": 2.49, "Fe4": 2.49}, "spin_polarisation_at_fermi_level_percent": 23, "list_of_orders": [{"order": "the ground state's order (spins opposed in none of the Fe1–Fe4 pairs at 2.49 Å, none of the Fe2–Fe3 pairs at 2.49 Å, none of the Fe2–Fe4 pairs at 2.50 Å, none of the Fe1–Fe3 pairs at 2.50 Å and all of the Fe3–Zr pairs at 2.92 Å)", "energy_meV_per_magnetic_atom": 0}, {"order": "spins opposed in all of the Fe1–Fe4 pairs at 2.49 Å, none of the Fe2–Fe3 pairs at 2.49 Å, none of the Fe2–Fe4 pairs at 2.50 Å, none of the Fe1–Fe3 pairs at 2.50 Å and all of the Fe3–Zr pairs at 2.92 Å (0.3 μB on Zr)", "energy_meV_per_magnetic_atom": 94}, {"order": "spins opposed in none of the Fe1–Fe4 pairs at 2.49 Å, none of the Fe2–Fe3 pairs at 2.49 Å, all of the Fe2–Fe4 pairs at 2.50 Å, none of the Fe1–Fe3 pairs at 2.50 Å and all of the Fe3–Zr pairs at 2.92 Å", "energy_meV_per_magnetic_atom": 97}]}, "structure": {"cell": {"a": 4.989, "c": 24.437}, "sites": [["Sc", "3a", 0, 0, 0], ["Sc", "3a", 0, 0, 0.1241], ["Sc", "3a", 0, 0, 0.4981], ["Zr", "3a", 0, 0, 0.6239], ["Fe", "3a", 0, 0, 0.3116], ["Fe", "3a", 0, 0, 0.8115], ["Fe", "9b", 0.1663, 0.8337, 0.8948], ["Fe", "9b", 0.1665, 0.8335, 0.3947]], "relaxed_in": "r²SCAN", "starting_structure": "a calculated one from the Alexandria database"}, "ground_state": {"method": "r²SCAN", "program": "dft", "energy_above_hull_meV_per_atom": 0}, "notes_on_the_results": {"notes": ["By their coarse meshes of k-points, the list's energies can be several meV off.", "This is the lowest state found from 73 collinear starts. The list's distances and energies, per Fe, are from rougher runs with fewer k-points, on the structure relaxed from parallel spins. Some spins of a parallel start turned over by themselves, so there is no relaxed parallel state to compare with. The list leaves out further states, from +98 up."]}}